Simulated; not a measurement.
{"formula": "Tl2CeP2S7", "space_group": "P2_1/c", "property": "relaxed structure and ground state", "method": {"name": "BLYP", "program": "dft", "in_general": "The crystal is relaxed with density functional theory in a plane-wave PAW code, using BLYP, a GGA functional, with spin. DFT starts from a learned potential's guess (PET-MAD or PET-OMat) where that lies near the starting structure, and from the starting structure too where the guess goes far. A few collinear magnetic orders are tried wherever a moment survives, and the relaxation keeps the starting symmetry unless such an order lowers it. All this is at 0 K, for perfectly ordered crystals, without zero-point energy, spin–orbit coupling, a Hubbard U or long-range dispersion forces.", "caveats": ["Spin–orbit coupling, which is left out, may narrow or close this gap. In our tests on 202 insulators with thallium, pooled over methods from PBE and r²SCAN to hybrids and G₀W₀, it took 0.15 eV off the gap in the median, and up to 1.0."]}, "notes": ["Ce's 4f electrons are in the valence. Functionals often place such levels poorly, and we haven't tested BLYP on them."], "caution": "Some of these results are doubtful; see the notes after them.", "structure": {"cell": {"a": 10.254, "b": 6.941, "c": 23.463, "beta": 111.84}, "sites": [["Tl", "4e", 0.2081, 0.0196, 0.331], ["Tl", "4e", 0.2353, 0.5341, 0.5027], ["Ce", "4e", 0.3438, 0.0375, 0.6633], ["P", "4e", 0.0066, -0.0023, 0.4515], ["P", "4e", 0.4472, 0.5073, 0.3295], ["S", "4e", 0.0889, 0.2554, 0.59], ["S", "4e", 0.1115, 0.7267, 0.0969], ["S", "4e", 0.2443, 0.0072, 0.7656], ["S", "4e", 0.2152, 0.0128, 0.4663], ["S", "4e", 0.416, 0.052, 0.217], ["S", "4e", 0.4774, 0.7388, 0.3895], ["S", "4e", 0.4965, 0.2441, 0.8823]], "relaxed_in": "BLYP", "starting_structure": "a measured one from the Crystallography Open Database", "before_relaxation": {"space_group": "P2_1/c", "cell": {"a": 9.27, "b": 6.675, "c": 20.486, "beta": 108.41}, "sites": [["Tl", "4e", 0.1752, 0.008, 0.313], ["Tl", "4e", 0.2458, 0.5123, 0.4899], ["Ce", "4e", 0.3383, 0.0226, 0.6518], ["P", "4e", 0.0329, 0.0063, 0.4533], ["P", "4e", 0.4324, 0.5118, 0.3349], ["S", "4e", 0.0519, 0.2447, 0.6005], ["S", "4e", 0.0733, 0.7485, 0.0998], ["S", "4e", 0.2194, 0.0004, 0.7659], ["S", "4e", 0.2609, 0.0204, 0.4885], ["S", "4e", 0.4106, 0.0529, 0.2159], ["S", "4e", 0.4497, 0.7477, 0.3991], ["S", "4e", 0.4736, 0.238, 0.8943]]}}, "values": {"volume_Å3_per_atom": 32.29, "density_g_per_cm3": 3.58, "formation_energy_eV_per_atom": -0.792, "band_gap_eV": 0.34, "least_direct_gap_eV": 0.34, "magnetic_order": "ferromagnetic", "net_spin_moment_μB_per_formula_unit": 1.0, "largest_atomic_spin_moment_μB": 0.99}, "measured": ["The calculation began from the structure of COD 4000520 (McGuire et al., Chemistry of Materials, 2005, doi:10.1021/cm050412c)."], "notes_on_the_results": {"notes": ["Relaxed Tl₂CeP₂S₇: space group P2_1/c, 48 atoms in the primitive cell, 32.29 Å³ per atom, 3.58 g/cm³", "Neighbours: Tl1 has 4 S (3 at 3.15 to 3.24 and 1 at 3.70 Å) [TlS₄, all to one side, with angles of 59 to 121°; 2 more S at 4.00 to 4.04 Å]. Tl2 has 7 S at 3.37 to 3.71 Å [1 more S at 4.06 Å]. Ce has 7 S at 2.94 to 3.09 Å. P1 has 3 S (1 at 2.04, 1 at 2.06 and 1 at 2.07 Å) and 1 P at 2.33 Å. P2 has 4 S at 2.06 to 2.10 Å. S1, S6 and S7 have 1 P at 2.07 to 2.09 Å, 1 Ce at 2.95 to 3.05 Å and 2 Tl at 3.20 to 3.62 Å. S2 and S3 have 1 P at 2.06 Å, 1 Ce at 2.94 to 2.95 Å and 1 Tl at 3.37 to 3.70 Å. S4 has 1 P at 2.04 Å and 3 Tl (1 at 3.15, 1 at 3.42 and 1 at 3.71 Å). S5 has 1 P at 2.10 Å and 2 Ce at 3.03 and 3.09 Å. The shortest Tl–P distance is 3.90 Å.", "DFT ends in this structure from a learned potential's guess, which lay near the starting structure.", "Formation energy: −0.792 eV per atom, from hcp Tl (space group P6_3/mmc), fcc Ce (space group Fm-3m), black P (space group Cmce; measured enthalpies usually start from red P or else from white P, which lies higher) and orthorhombic S₈ (space group Fddd).", "Magnetism: undecided, since the lowest states are too close to rank with confidence. One has opposed spins and no net moment, and the results here are for another, which is ferromagnetic, with a net moment of 1.00 μB per formula unit (μ₀M = 0.030 T). The moments within atomic spheres, whose radii are about 0.4 of each atom's shortest bond and so grow with it, are Ce 0.99 μB.", "This is the lowest state found from 20 collinear starts. On the structure relaxed from parallel spins, rougher runs with fewer k-points give the states these energies in meV per Ce, by the share of Ce–Ce pairs that are opposed: none at 5.40 Å, none at 8.28 Å and all at 9.36 Å, −0.1; none at 5.40 Å, all at 8.28 Å and none at 9.36 Å, −0.1; parallel, 0; all at 5.40 Å, none at 8.28 Å and all at 9.36 Å, +0.1. With the full k-points, and relaxed only where that promised a gain, the best other state lies within 0.1 meV per Ce of it. The list leaves out further states, from +0.2 up.", "Band gap (BLYP): 0.34 eV, direct, at Γ. Both edges belong to the majority spin. The valence bands are as high at the zone-boundary point k = (0.5, 0, 0), to within 0.01 eV. Spin–orbit coupling, which is left out, may narrow or close this gap. In our tests on 202 insulators with thallium, pooled over methods from PBE and r²SCAN to hybrids and G₀W₀, it took 0.15 eV off the gap in the median, and up to 1.0. Here k is in the reciprocal axes of the conventional cell."]}, "run_times": {"this_calculation": ["The learned potential PET-MAD, first guess at the structure, which DFT may not use (48 atoms): 18 s on 4 vCPUs (AMD EPYC).", "BLYP single point, 23 runs (spin-polarised): from 43 s to 22 min (both of those: 48 atoms, 8 k-points, light settings) on 16 vCPUs, summing to 2.2 h.", "BLYP single point (48 atoms, 8 k-points, light settings): 27 s on 4 vCPUs (AMD EPYC).", "BLYP single point (96 atoms, 16 k-points, spin-polarised, light settings): 31 min on 32 vCPUs (Intel Xeon).", "BLYP relaxation, with its SCF unconverged, 2 runs (48 atoms, spin-polarised): 11 min (18 k-points, 4 steps) and 13 min (30 k-points) on 16 vCPUs.", "BLYP relaxation, 2 runs (48 atoms, spin-polarised): 22 min (30 k-points, 2 steps) and 45 min (18 k-points, 28 steps) on 32 vCPUs.", "BLYP relaxation, 3 runs (spin-polarised, 2 steps): from 3.7 min (48 atoms, 12 k-points) to 9.9 min (48 atoms, 32 k-points) on 16 vCPUs, summing to 23 min.", "BLYP single point with band energies, 2 runs (48 atoms, 32 k-points, spin-polarised): 8.0 min (bands at 33 k-points) and 9.6 min (bands at 40 k-points) on 16 vCPUs (Intel Xeon).", "Together these used 106 vCPU-hours."]}}